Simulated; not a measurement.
{"formula": "La2ZnO2", "space_group": "I4/mmm", "property": "electric field gradients and quadrupole couplings", "method": {"name": "r²SCAN", "program": "dft", "known_error": "In our tests on 74 crystals, 83 quadrupole couplings of various elements lay typically 10% from the measured ones, and within 25% four times in five, though small ones can be far off."}, "notes": ["The gradients are for atoms at rest. Vzz is the tensor's principal value of largest size. A coupling is the size of eQVzz/h, for the isotope's tabulated quadrupole moment Q (Stone, IAEA, INDC(NDS)-0833, 2021)."], "caution": "Some of these results are doubtful; see the notes after them.", "structure": {"cell": {"a": 4.151, "c": 12.72}, "sites": [["La", "4e", 0, 0, 0.3431], ["Zn", "2a", 0, 0, 0], ["O", "4d", 0, 0.5, 0.25]], "relaxed_in": "r²SCAN", "starting_structure": "a calculated one from the Alexandria database"}, "values": {"sites": {"La": {"Vzz_1e21_V_per_m2": 5.0, "asymmetry": 0.0, "Vzz_axis": "along c", "isotope": "139La", "quadrupole_coupling_size_MHz": 24.9, "highest_NQR_line_MHz": 5.33}, "Zn": {"Vzz_1e21_V_per_m2": 11.3, "asymmetry": 0.0, "isotope": "67Zn", "quadrupole_coupling_size_MHz": 33.3, "highest_NQR_line_MHz": 9.99}, "O": {"Vzz_1e21_V_per_m2": 0.58, "asymmetry": 0.0, "isotope": "17O", "quadrupole_coupling_size_MHz": 0.362, "highest_NQR_line_MHz": 0.109}}}, "ground_state": {"method": "r²SCAN", "program": "dft", "energy_above_hull_meV_per_atom": 92, "magnetic_order": "none"}, "notes_on_the_results": {"notes": ["At Zn and O, a coarser mesh of k-points may change the gradient by up to a quarter, or by 0.04 × 10²¹ V/m² where it is small."]}, "run_times": {"this_property": ["r²SCAN single point with electric field gradients (5 atoms, 4,000 k-points): 10 s on 16 vCPUs (AMD EPYC).", "r²SCAN single point with electric field gradients (5 atoms, 1,728 k-points): 18 s on 4 vCPUs (AMD EPYC).", "Together these used 3.9 vCPU-minutes."]}}